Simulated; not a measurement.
{"formula": "BiMnO3", "space_group": "P2_1/c", "property": "orbital make-up of the electronic states", "method": {"name": "r²SCAN+U (U = 1.7 eV on Mn), with Löwdin's projections of the states", "program": "our DFT code", "known_error": "In our tests on eleven compounds of Cr to Ni, VASP's U, which acts on other orbitals than our DFT code's, gave the d states 1 to 9 points more of the valence edge, in one made the lowest empty state another band's, and moved the d states' centre up by up to 0.4 eV and the anion's p down by up to 0.6 in the five where those were compared, while another choice of orbitals often changes a share by 10 to 60% of itself."}, "notes": ["Our DFT code projects the states on free atoms' orbitals, made orthogonal by Löwdin's method, and our own script averages over energy, so counts and shares are approximate.", "A shell's centre is the mean energy of the middle 80% of its filled states, over all its element's atoms, and its marks are the means around their 10% and 90% points. Its count includes its share of the bonds, so a formally empty shell has one too.", "What a shell has below the lowest energy that is counted, as in the 2s bands of N, O and F, is left out, so its count can be short.", "Energies are from the valence-band top, and states are counted down to −12 eV, or −17 for Bi 6s. A shell may have gaps between its marks, so its centre is a mean and needn't be a level. Weight in a distant band can pull a mark far out, and the centre too.", "The U lowers the filled states of the shell that it acts on and raises the empty ones, so these figures depend on its size.", "The shares of the highest filled and the lowest empty state are means over any states that are degenerate with them. Those within 0.3 eV can differ, since a flatter band nearby can outweigh that state.", "The rest of the states lies in shells that aren't named, such as most elements' outer s, or in no orbital, as between the atoms. Most metals' empty p shells aren't projected on, so their neighbours' counts and shares take in part of that weight.", "These states are calculated without spin–orbit coupling, which would split Bi 6p.", "The remaining notes are on the crystal's structure and ground state.", "In our tests on oxides, the gap in r²SCAN with a U missed measured ones by 0.5 eV on average, and was about as often too wide as too narrow.", "r²SCAN+U can choose the wrong magnetic order, or give one to a crystal that really has none."], "caution": "The crystal's structure or ground state is in some doubt; see the notes after the results.", "structure": {"cell": {"a": 9.684, "b": 5.521, "c": 9.898, "beta": 111.13}, "sites": [["Bi", "4e", 0.1133, 0.0328, 0.3755], ["Bi", "4e", 0.3775, 0.0247, 0.1412], ["Mn", "2a", 0, 0, 0], ["Mn", "2d", 0.5, 0, 0.5], ["Mn", "4e", 0.253, 0.0218, 0.7416], ["O", "4e", 0.1016, 0.6706, 0.106], ["O", "4e", 0.1315, 0.0663, 0.8915], ["O", "4e", 0.1426, 0.1766, 0.1617], ["O", "4e", 0.3369, 0.0584, 0.5608], ["O", "4e", 0.39, 0.7367, 0.3289], ["O", "4e", 0.4173, 0.2452, 0.3404]], "relaxed_in": "r²SCAN+U (U = 1.7 eV on Mn)", "starting_structure": "a calculated one from the Materials Project"}, "values": {"filled_shells": {"Bi 6s": {"electrons_per_atom": 1.8, "centre_eV": -9.43, "lower_mark_eV": -11.0, "upper_mark_eV": -2.2}, "Bi 6p": {"electrons_per_atom": 1.3, "centre_eV": -4.69, "lower_mark_eV": -6.5, "upper_mark_eV": -2.3}, "Mn 3d": {"electrons_per_atom": 4.9, "centre_eV": -4.18, "lower_mark_eV": -6.3, "upper_mark_eV": -1.5}, "O 2p": {"electrons_per_atom": 5.0, "centre_eV": -3.84, "lower_mark_eV": -6.4, "upper_mark_eV": -1.7}}, "shares_within_0.3_eV_of_the_valence_band_top_percent": {"O 2p": 51, "Mn 3d": 42, "Bi 6p": 2, "Bi 6s": 1, "the rest": 6}, "shares_within_0.3_eV_of_the_conduction_band_bottom_percent": {"Mn 3d": 52, "O 2p": 37, "Bi 6p": 2, "the rest": 8}, "shares_of_the_highest_filled_state_percent": {"O 2p": 52, "Mn 3d": 41, "Bi 6p": 1, "the rest": 5}, "shares_of_the_lowest_empty_state_percent": {"Mn 3d": 55, "O 2p": 35, "Bi 6p": 2, "the rest": 8}, "other_spins_edge_below_the_valence_band_top_eV": 1.27, "other_spins_edge_above_the_conduction_band_bottom_eV": 1.52, "top_and_bottom_have_opposite_spins": false}, "ground_state": {"method": "r²SCAN+U", "program": "our DFT code", "energy_above_hull_meV_per_atom": 22, "magnetic_order": "ferromagnetic"}, "notes_on_the_results": {"notes": ["The remaining notes are on the crystal's structure and ground state.", "The electrons with a U may settle in several states, and this is the lowest that a search found in this cell.", "The ground state's band edges weren't searched for again with spin–orbit coupling, so its gap with that may be too wide."]}, "run_times": {"this_property": ["Our DFT code, r²SCAN+U single point with density of states (40 atoms, 96 k-points, 360-point k-mesh for the density of states, spin-polarised): 6.2 min on 16 vCPUs (AMD EPYC)."]}}